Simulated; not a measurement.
{"series": "cyclo[CCHCHCH(O)CHCH]*, on the clean faces of conductors", "what_changes": "the face", "about": "These values are gathered from the members' own records, and the series may have further members that aren't given here. A pair of members is compared in the methods that have both. The methods disagree on it if two put it in opposite orders, each by more than any stated margin, and it's otherwise too close to tell if one is within that margin. Signs are counted likewise. A percentage is null where the mean size is within the margin. Agreement between methods doesn't show that they're right.", "quantities": [{"quantity": "the energy of H2O(g) + 6 CH4(g) → cyclo[CCHCHCH(O)CHCH]* + 10.5 H2(g), in eV", "methods_and_checks": ["Plane-wave PAW DFT. rev-vdW-DF2 made the structures and vibrations, from starts that learned potentials proposed, and r²SCAN+rVV10, optB88-vdW and RPBE are single points on those structures. optB88-vdW is close kin to rev-vdW-DF2, so their agreement shows little, and RPBE has no dispersion, so it binds large fragments too weakly. A star marks what is adsorbed. Each fragment is alone in its cell on a clean face, where a film that grows is crowded and rough. Energies are electronic, with no zero-point energy unless they say so. Against 9 binding energies of H, O and small molecules on Ru, Rh and Ir, derived from measurements, the mean absolute error was 0.33 eV (29% of the mean size) in rev-vdW-DF2, 0.49 (43%) in r²SCAN+rVV10, 0.33 (29%) in optB88-vdW and 0.29 (25%) in RPBE. In rev-vdW-DF2, all of them were too strong. RPBE's error is mostly that of NH₃ and two alkanes, which it binds too weakly or not at all. In rev-vdW-DF2, 7 differences between them of over 0.2 eV (0.61 on average) were 25% off, and 100% had the right sign. So rev-vdW-DF2 missed our pass mark (0.2 eV and 25%, with differences under 50% off and 85% right in sign). Trends between faces are barely tested. No measured case had a halogen, a precursor or a large ligand, or was on Mo or a compound."], "members": [{"member": "Ir(100)", "rev-vdW-DF2": 5.3, "r²SCAN+rVV10": 5.78, "optB88-vdW": 5.43, "RPBE": 8.0}, {"member": "Mo(110)", "rev-vdW-DF2": 4.66, "r²SCAN+rVV10": 5.35, "optB88-vdW": 4.74, "RPBE": 7.3}], "agreement": {"margin": 0.05, "all methods but RPBE": {"on_each_member's_sign": {"agree": 2, "disagree": 0}, "on_each_pair's_order": {"agree": 1, "disagree": 0}}, "all methods": {"on_each_member's_sign": {"agree": 2, "disagree": 0}, "on_each_pair's_order": {"agree": 1, "disagree": 0}}, "r²SCAN+rVV10 against rev-vdW-DF2": {"on_each_member's_sign": {"agree": 2, "disagree": 0}, "on_each_pair's_order": {"agree": 1, "disagree": 0}, "mean_difference": 0.585, "mean_absolute_difference_as_percent_of_the_mean_size": 11.7, "mean_absolute_difference_in_changes_between_members_as_percent_of_their_mean_size": 32.8}, "optB88-vdW against rev-vdW-DF2": {"on_each_member's_sign": {"agree": 2, "disagree": 0}, "on_each_pair's_order": {"agree": 1, "disagree": 0}, "mean_difference": 0.105, "mean_absolute_difference_as_percent_of_the_mean_size": 2.1, "mean_absolute_difference_in_changes_between_members_as_percent_of_their_mean_size": 7.8}, "RPBE against rev-vdW-DF2": {"on_each_member's_sign": {"agree": 2, "disagree": 0}, "on_each_pair's_order": {"agree": 1, "disagree": 0}, "mean_difference": 2.67, "mean_absolute_difference_as_percent_of_the_mean_size": 53.6, "mean_absolute_difference_in_changes_between_members_as_percent_of_their_mean_size": 9.4}}}]}